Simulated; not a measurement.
{"formula": "Cu3Zn(OH)6Cl2", "space_group": "R-3m", "property": "dielectric response", "method": {"name": "r²SCAN finite displacements for the vibrations and the Born charges, by forces and Berry phases, and HSE06 perturbation theory for the electronic permittivity, at 0 K, in its magnetic order and averaged over that order's domains", "program": "dft", "known_error": "In our tests of this method on magnetic insulators in which HSE06 gave a value, most of them with a U, the electronic permittivity was typically 5% from the measured one (12 crystals, whose mean errors reached 10%), and the static one typically 7% (15, many measured at room temperature, whose mean errors reached 21%), but no tested crystal was molecular or hydrogen-bonded."}, "notes": ["Perturbation theory here doesn't take r²SCAN with spin, so the electronic permittivity is HSE06's, on the same structure.", "Harmonic stretches of bonds to H lie several per cent above the real ones.", "Any group that turns in the real crystal, and would add to the static permittivity, is held here in one orientation.", "The indices and the reflectance, at normal incidence, hold well below the gap and above the vibrations, and the polarisability is by Clausius and Mossotti's relation. A single permittivity is a mean over directions, and the single index and the reflectance follow from the mean electronic permittivity. The principal indices are listed lowest first, and the birefringence is their spread.", "Tensors have x along a and y in the plane of a and b, and a Born tensor is that of the atom at its site's listed position, with a row for each direction of the field.", "The listed frequencies are harmonic, at Γ and transverse, with each degenerate set given once. Stability away from Γ wasn't calculated.", "The remaining notes are on the crystal's structure and ground state.", "r²SCAN can choose the wrong magnetic order, or give one to a crystal that really has none."], "caution": "Some of these results are doubtful; see the notes after them.", "structure": {"cell": {"a": 6.863, "c": 13.907}, "sites": [["Cu", "9d", 0.5, 0, 0.5], ["Zn", "3a", 0, 0, 0], ["O", "18h", 0.1265, 0.8735, 0.1067], ["H", "18h", 0.1319, 0.8681, 0.5888], ["Cl", "6c", 0, 0, 0.3112]], "relaxed_in": "r²SCAN", "starting_structure": "a measured one from the Crystallography Open Database"}, "values": {"static_permittivity": 7.06, "electronic_permittivity": 3.22, "ionic_permittivity": 3.84, "refractive_index": 1.79, "principal_refractive_indices": [1.779, 1.802, 1.802], "birefringence": 0.023, "reflectance_below_the_gap": 0.081, "electronic_polarisability_Å3_per_formula_unit": 19.2, "static_permittivity_tensor": [[6.73, 0, 0], [0, 6.73, 0], [0, 0, 7.72]], "electronic_permittivity_tensor": [[3.25, 0, 0], [0, 3.25, 0], [0, 0, 3.16]], "born_charges_e": [{"site": "Cu", "mean": 1.88, "tensor": [[1.84, 0, 0], [0, 2.15, -0.45], [0, -0.2, 1.66]]}, {"site": "Zn", "mean": 2.21, "tensor": [[1.88, 0, 0], [0, 1.88, 0], [0, 0, 2.87]]}, {"site": "O", "mean": -1.42, "tensor": [[-1.38, -0.08, 0.15], [-0.08, -1.47, -0.08], [0.36, -0.21, -1.41]]}, {"site": "H", "mean": 0.57, "tensor": [[0.73, -0.34, -0.39], [-0.34, 0.33, 0.23], [-0.5, 0.29, 0.64]]}, {"site": "Cl", "mean": -1.35, "tensor": [[-1.23, 0, 0], [0, -1.23, 0], [0, 0, -1.61]]}], "infrared_active_frequencies_cm-1": [88, 109, 151, 164, 165, 209, 293, 339, 380, 460, 481, 503, 778, 789, 980, 3454, 3494], "permittivity_that_each_adds": [0.43, 1.08, 1.05, 0.02, 0.02, 0.19, 0.05, 0.19, 0.24, 0.22, 0.12, 0.0, 0.14, 0.0, 0.03, 0.05, 0.03], "other_optical_frequencies_cm-1": [118, 121, 139, 238, 290, 365, 392, 435, 459, 502, 738, 908, 916, 956, 978, 3455, 3503], "highest_polar_longitudinal_frequency_cm-1": 3541}, "ground_state": {"method": "r²SCAN", "program": "dft", "energy_above_hull_meV_per_atom": 0, "magnetic_order": "antiferromagnetic"}, "notes_on_the_results": {"notes": ["Of the 3.84 that the ions add to the mean permittivity, 1.08 comes from the vibration at 109 cm⁻¹ (kinetic energy 53% Cu and 44% Cl), 1.05 from that at 151 cm⁻¹ (68% Cl and 31% Cu) and 0.43 from that at 88 cm⁻¹ (40% Cu, 36% Zn and 14% Cl). The polar vibrations' mean frequency, weighted by what each adds and taken over inverse squares, is 137 cm⁻¹.", "The lowest optical vibration's kinetic energy is 40% Cu, 36% Zn and 14% Cl, and the highest one's 94% H.", "Where the gap without exact exchange is narrow or closed, as it is here, HSE06's electronic permittivity can be far off.", "The structure's symmetry forbids piezoelectricity.", "For comparison, the crystal was relaxed again and calculated wholly in PBEsol, with a U of 7 eV on Cu. Its volume there is 1.2% smaller. Its gap on the k-mesh is then 1.73 eV. That gives a mean electronic permittivity of 3.93 and a static one of 7.91, with the lowest vibration at 87 cm⁻¹. That relaxation, and any run in PBEsol with phonons or Berry phases, count in this record's times, but not in its values.", "The remaining notes are on the crystal's structure and ground state.", "Learned potentials relaxed some other structures of this formula and put them higher, and DFT didn't calculate them, so one may still be lower.", "A non-collinear magnetic order, of which none was calculated, is likely to be lower.", "In its magnetic order, a distortion strains the crystal by up to 0.3% and shifts atoms by up to 0.02 Å, which is averaged out in the structure that is given.", "Without a U, the gap in r²SCAN of a compound with moments on an open d shell can be several times too narrow."]}, "run_times": {"this_property": ["r²SCAN finite-difference Γ-point phonons with their ground state (36 atoms, 60 k-points, spin-polarised): 18 min on 16 vCPUs (AMD EPYC).", "r²SCAN single point with Berry-phase polarisation, 55 runs (36 atoms, 144 k-points, spin-polarised): 32 s to 2.2 min each on 16 vCPUs, summing to 79 min.", "HSE06 single point (36 atoms, 24 k-points, spin-polarised): 55 s on 16 vCPUs (AMD EPYC).", "HSE06 DFPT permittivity and Born charges with their ground state (36 atoms, 24 k-points, further k-points of its own for the field's response, spin-polarised): 6.3 min on 32 vCPUs (AMD EPYC).", "PBEsol+U single point, 2 runs (36 atoms, 24 k-points, spin-polarised): 25 to 27 s each on 4 vCPUs (AMD EPYC).", "PBEsol+U single point (36 atoms, 96 k-points, spin-polarised): 22 s on 16 vCPUs (AMD EPYC).", "PBEsol+U search for the lowest filling of the orbitals (36 atoms, 12 k-points, spin-polarised, light settings): 53 s on 4 vCPUs (AMD EPYC).", "PBEsol+U relaxation (36 atoms, 24 k-points, spin-polarised, 7 steps): 19 s on 16 vCPUs (AMD EPYC).", "PBEsol+U single point with band energies, 2 runs (36 atoms, 96 k-points, spin-polarised): 34 s (bands at 33 k-points) and 57 s (bands at 87 k-points) on 16 vCPUs (AMD EPYC).", "PBEsol+U DFPT Γ-point phonons, permittivity and Born charges with their ground state (36 atoms, 40 k-points, further k-points of its own for the field's response, spin-polarised): 3.5 min on 16 vCPUs (AMD EPYC).", "Together these used 31 vCPU-hours."]}}